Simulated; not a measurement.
{"formula": "SnV2(P2O7)2", "space_group": "P1", "property": "effective masses", "method": {"name": "r²SCAN+U without spin–orbit coupling or phonons, as the bare bands' conductivity masses, averaged over each edge's carriers at 300 K", "program": "The DFT code and BoltzTraP2 26.3.1"}, "notes": ["A carrier's mass is the harmonic mean over directions.", "The distance to the next band is the least at one k-point, among the states within 0.1 eV of the edge.", "A density-of-states mass is that of one band with both spins which would hold as many carriers.", "The moments are held in their order, which a real crystal may have lost at 300 K. Another order, even of nearly the same energy, can halve or double a heavy mass.", "Values are capped at 50 mₑ. A heavier mass is only rough, and the interpolation's noise can make it far too light.", "These masses can depend strongly on the U, and with the same U two codes differed by a quarter in one of our tests. Real carriers in such a crystal may hop as small polarons, which are left out.", "Coordinates of k are in the reciprocal axes of the conventional cell.", "The remaining notes are on the crystal's structure and ground state.", "In our tests on oxides, the gap in r²SCAN with a U missed measured ones by 0.5 eV on average, and was about as often too wide as too narrow.", "r²SCAN+U can choose the wrong magnetic order, or give one to a crystal that really has none."], "caution": "Some of these results are doubtful; see the notes after them.", "values": {"electron_mass_mₑ": 16, "electron_masses_by_direction_mₑ": {"at 9° from [01−1]": 6.6, "at 13° from the normal to the bc plane": 38, "at 10° from [011]": "over 50"}, "electron_density_of_states_mass_mₑ": 12, "effective_density_of_conduction_states_at_300_K_per_cm3": 1.1e+21, "conduction_bottom_at": "near k = (0.33, 0.17, −0.34)", "distance_to_the_next_conduction_band_of_its_spin_eV": 0.02, "distance_to_the_conduction_bottom_of_the_other_spin_eV": 0.96, "hole_mass_mₑ": 7.7, "hole_masses_by_direction_mₑ": {"at 2° from [1−1−1]": 3.8, "at 19° from a": 11, "at 4° from [1−11]": 30}, "hole_density_of_states_mass_mₑ": 4.2, "effective_density_of_valence_states_at_300_K_per_cm3": 2.1e+20, "valence_top_at": "zone-boundary point k = (0.5, 0.5, 0)", "distance_to_the_next_valence_band_of_its_spin_eV": 0.11, "distance_to_the_valence_top_of_the_other_spin_eV": 1.45}, "structure": {"cell": {"a": 4.834, "b": 7.132, "c": 7.91, "alpha": 89.75, "beta": 86.56, "gamma": 74.26}, "sites": [["Sn", "1a", 0.0287, -0.0023, -0.0065], ["V", "1a", 0.1005, 0.9628, 0.5087], ["V", "1a", 0.595, 0.4747, 0.0115], ["P", "1a", 0.0837, 0.5801, 0.7632], ["P", "1a", 0.1197, 0.3499, 0.2617], ["P", "1a", 0.4781, 0.1932, 0.7146], ["P", "1a", 0.7207, 0.7398, 0.3056], ["O", "1a", 0.0185, 0.7581, 0.6554], ["O", "1a", 0.1777, 0.1747, 0.3723], ["O", "1a", 0.2318, 0.6178, 0.9211], ["O", "1a", 0.2618, 0.0702, 0.7256], ["O", "1a", 0.3114, 0.4086, 0.6598], ["O", "1a", 0.389, 0.4107, 0.2142], ["O", "1a", 0.4803, 0.7962, 0.441], ["O", "1a", 0.5834, 0.2081, 0.8945], ["O", "1a", 0.6299, 0.7234, 0.1256], ["O", "1a", 0.7154, 0.1274, 0.5808], ["O", "1a", 0.819, 0.5119, 0.8071], ["O", "1a", 0.8959, 0.5236, 0.3615], ["O", "1a", 0.9256, 0.8697, 0.3032], ["O", "1a", 0.9679, 0.3103, 0.1021]], "relaxed_in": "r²SCAN+U (U = 1 eV on V)", "starting_structure": "a guess, made by putting other elements into another crystal's structure, and relaxing or resizing it with learned potentials"}, "ground_state": {"method": "r²SCAN+U", "program": "dft", "energy_above_hull_meV_per_atom": 0, "magnetic_order": "ferromagnetic", "kind_of_order_is_decided_in_this_method": false}, "notes_on_the_results": {"notes": ["The conduction band comes within 0.02 eV of its bottom at the zone-boundary point k = (0.5, 0.5, 0) too.", "Electrons, whose edge lies at a point near k = (0.33, 0.17, −0.34): 6.59 mₑ at 9° from [01−1], 38.0 at 13° from the normal to the bc plane and 110 at 10° from [011], with a harmonic mean of 16.1. Their band comes within 0.02 eV of that edge at the zone-boundary point k = (0.5, 0.5, 0), where the gap counts as direct. Their density-of-states mass, that of one band with both spins which would hold as many carriers as all their valleys do, is 12.2 mₑ. At the edge's own wavevector, the next band of its spin lies 0.20 eV higher. Among the states within 0.1 eV of the edge, that vertical distance falls to about 0.02 eV. The other spin's edge lies about 0.96 eV higher.", "HSE06 puts the conduction bottom at zone-boundary point k = (0.5, 0, 0.5), so the electrons' masses may differ from these.", "The gap of these bands, 1.53 eV, is well under HSE06's, 3.16, but HSE06 can overstate the gaps of such compounds, so either may be the nearer.", "The remaining notes are on the crystal's structure and ground state.", "The magnetic order is undecided, since the lowest states are too close to rank with confidence.", "The gap depends on the order: in r²SCAN+U and on the same k-points, another state, with opposed spins and no net moment, has a gap that is 0.14 eV wider."], "on_the_method": {"known_error": "We have no test on magnets or on bands as narrow as its electrons' and holes', whose masses depend strongly on the functional and the U, and whose real carriers often hop as small polarons."}}, "run_times": {"this_property": ["r²SCAN+U single point with band energies, 6 runs (21 atoms, 192 k-points, spin-polarised): from 47 s (bands at 98 k-points) to 2.9 min (bands at 320 k-points) on 16 vCPUs (AMD EPYC), summing to 9.4 min.", "BoltzTraP2, band interpolation and Boltzmann transport (21 atoms, 6 bands, 469 irreducible k-points): 9 s on 4 vCPUs (AMD EPYC).", "Together these used 2.5 vCPU-hours."]}}